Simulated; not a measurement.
{"formula": "PtAlTe4", "space_group": "C2/m", "property": "electric field gradients and quadrupole couplings", "method": {"name": "r²SCAN+rVV10", "program": "dft", "known_error": "These runs use's own PAW data, which differ from the ground state's."}, "notes": ["The gradients are for atoms at rest. Vzz is the tensor's principal value of largest size. A coupling is the size of eQVzz/h, for the isotope's tabulated quadrupole moment Q (Stone, IAEA, INDC(NDS)-0833, 2021). A site's number counts its element's sites in the structure's order.", "Spin–orbit coupling is left out, which can move the gradients at and beside Pt and Te. In our tests it moved some heavy elements' by next to nothing, and Bi's in Bi₂Se₃ by over half.", "We haven't compared a gradient at Pt with measurement, so the known error doesn't cover it."], "caution": "Some of these results are doubtful; see the notes after them.", "structure": {"cell": {"a": 13.124, "b": 4.047, "c": 6.921, "beta": 121.4}, "sites": [["Pt", "2a", 0, 0, 0], ["Al", "2d", 0, 0.5, 0.5], ["Te", "4i", 0.1316, 0, 0.4565], ["Te", "4i", 0.3732, 0, 0.0332]], "relaxed_in": "r²SCAN+rVV10", "starting_structure": "a calculated one from the Alexandria database"}, "values": {"sites": {"Pt": {"Vzz_1e21_V_per_m2": 5.05, "asymmetry": 0.16, "Vzz_axis": "at 72° to its shortest bond (to Te)"}, "Al": {"Vzz_1e21_V_per_m2": 0.85, "asymmetry": 0.7, "isotope": "27Al", "quadrupole_coupling_size_MHz": 3.0, "highest_NQR_line_MHz": 0.834}, "Te1": {"Vzz_1e21_V_per_m2": 25.7, "asymmetry": 0.71}, "Te2": {"Vzz_1e21_V_per_m2": -28.5, "asymmetry": 0.1}}}, "ground_state": {"method": "r²SCAN+rVV10", "program": "dft", "energy_above_hull_meV_per_atom": 49, "magnetic_order": "none"}, "notes_on_the_results": {"notes": ["By Löwdin's projections in the DFT code, Pt's d orbitals hold 8.90 electrons, and dxy + dx²−y² − (dxz + dyz)/2 − dz² is −0.01, with z along the axis of Vzz. These counts move charge from anions to cations, so they compare only between sites with like neighbours, and to about 0.03 electron. A positive imbalance makes Vzz more positive, but uneven p orbitals, which aren't counted, often outweigh it.", "The gradient at Pt is what is left of large parts that cancel.", "At Al, Te1 and Te2, a coarser mesh of k-points may change the gradient by up to a quarter, or by 0.04 × 10²¹ V/m² where it is small."]}, "run_times": {"this_property": ["r²SCAN+rVV10 single point with electric field gradients (6 atoms, 2,400 k-points): 94 s on 4 vCPUs (Intel Xeon).", "r²SCAN+rVV10 single point with electric field gradients on a coarser k-mesh as a check (6 atoms, 1,323 k-points): 63 s on 4 vCPUs (Intel Xeon).", "r²SCAN+rVV10 single point (6 atoms, 560 k-points): 27 s on 16 vCPUs (AMD EPYC).", "Together these used 18 vCPU-minutes."]}}